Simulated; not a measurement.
{"formula": "TaW5Mo3", "space_group": "P-1", "property": "orbital make-up of the electronic states", "method": {"name": "r²SCAN, with Löwdin's projections of the states", "program": "our DFT code", "known_error": "In our tests on 61 crystals, our DFT code and VASP agreed within 0.05 eV on a centre and 1 point on a share nine times in ten, but another choice of orbitals often changes a share by 10 to 60% of itself, and typically moves a centre by 0.1 eV, or by 0.3 for an early metal's d and 0.7 for a metal's p."}, "notes": ["Our DFT code projects the states on free atoms' orbitals, made orthogonal by Löwdin's method, and our own script averages over energy, so counts and shares are approximate.", "A shell's centre is the mean energy of the middle 80% of its filled states, over all its element's atoms, and its marks are the means around their 10% and 90% points. Its count includes its share of the bonds, so a formally empty shell has one too.", "Energies are from the Fermi level, and states are counted down to −17 eV. A shell may have gaps between its marks, so its centre is a mean and needn't be a level. Weight in a distant band can pull a mark far out, and the centre too.", "Densities of states are of both spins, and are converged to about 5%, except beside narrow peaks and in dips. Those at the Fermi level are averaged over about 0.1 eV, so beside a steep edge they take in its tail.", "The rest of the states lies in shells that aren't named, such as most elements' outer s, or in no orbital, as between the atoms. Most metals' empty p shells aren't projected on, so their neighbours' counts and shares take in part of that weight.", "These states are calculated without spin–orbit coupling, which would split Ta 5d and W 5d."], "values": {"filled_shells": {"Ta 5d": {"electrons_per_atom": 4.0, "centre_eV": -2.72, "lower_mark_eV": -4.9, "upper_mark_eV": -1.0}, "W 5d": {"electrons_per_atom": 4.9, "centre_eV": -2.97, "lower_mark_eV": -5.0, "upper_mark_eV": -1.1}, "Mo 4d": {"electrons_per_atom": 5.2, "centre_eV": -2.95, "lower_mark_eV": -5.1, "upper_mark_eV": -1.2}}, "states_at_the_fermi_level_per_eV_per_atom": 0.37, "mean_states_per_eV_per_atom_in_ranges_from_the_fermi_level": {"−1.5 to 0 eV": 0.61, "−0.3 to 0 eV": 0.39, "0 to 0.3 eV": 0.41, "0 to 1.5 eV": 0.67}, "shares_at_the_fermi_level_percent": {"W 5d": 46, "Mo 4d": 29, "Ta 5d": 9, "the rest": 16}, "states_at_the_fermi_level_per_eV_per_atom_of_its_element": {"Ta 5d": 0.3, "W 5d": 0.31, "Mo 4d": 0.32}}, "structure": {"cell": {"a": 5.266, "b": 7.1, "c": 8.252, "alpha": 104.96, "beta": 100.01, "gamma": 97.74}, "sites": [["Ta", "2i", 0.1643, 0.6649, 0.167], ["W", "2i", 0.0008, 0.0024, 0.3347], ["W", "2i", 0.1708, 0.6705, 0.8306], ["W", "2i", 0.3301, 0.3323, 0.6647], ["W", "2i", 0.3335, 0.3341, 0.3337], ["W", "2i", 0.4989, 0.9997, 0.8328], ["Mo", "1a", 0, 0, 0], ["Mo", "1f", 0.5, 0, 0.5], ["Mo", "2i", 0.1661, 0.6672, 0.5015], ["Mo", "2i", 0.3354, 0.3314, 0.9999]], "relaxed_in": "r²SCAN", "starting_structure": "a calculated one from the Alexandria database"}, "ground_state": {"method": "r²SCAN", "program": "our DFT code", "energy_above_hull_meV_per_atom": 17, "magnetic_order": "none"}, "notes_on_the_results": {"notes": ["Within 1.5 eV of the Fermi level the density of states, per eV and atom and averaged over about 0.1 eV, is highest (1.30) at the lower end of that range. Within 1.5 eV of the Fermi level it is lowest (0.37) at −0.40 eV."]}, "run_times": {"this_property": ["Our DFT code, r²SCAN single point with density of states (18 atoms, 210 k-points, 1,170-point k-mesh for the density of states): 4.6 min on 16 vCPUs (Intel Xeon)."]}}